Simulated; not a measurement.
{"formula": "La2Pd5Zn3", "space_group": "Ibam", "property": "orbital make-up of the electronic states", "method": {"name": "r²SCAN, with Löwdin's projections of the states", "program": "our DFT code", "known_error": "In our tests on 61 crystals, our DFT code and VASP agreed within 0.05 eV on a centre and 1 point on a share nine times in ten, but another choice of orbitals often changes a share by 10 to 60% of itself, and typically moves a centre by 0.1 eV, or by 0.3 for an early metal's d and 0.7 for a metal's p."}, "notes": ["Our DFT code projects the states on free atoms' orbitals, made orthogonal by Löwdin's method, and our own script averages over energy, so counts and shares are approximate.", "A shell's centre is the mean energy of the middle 80% of its filled states, over all its element's atoms, and its marks are the means around their 10% and 90% points. Its count includes its share of the bonds, so a formally empty shell has one too.", "In our tests against measurement (in arXiv:1505.05245 and arXiv:2007.11150), r²SCAN put the d states of Zn and Cd 1.6 to 3.2 eV too high.", "Energies are from the Fermi level, and states are counted down to −12 eV, or −17 for La 5d and Zn 3d. A shell may have gaps between its marks, so its centre is a mean and needn't be a level. Weight in a distant band can pull a mark far out, and the centre too.", "Densities of states are of both spins, and are converged to about 5%, except beside narrow peaks and in dips. Those at the Fermi level are averaged over about 0.1 eV, so beside a steep edge they take in its tail.", "The d shell of La is wide enough to take in part of the neighbours' states, so its weight in the filled states and at the Fermi level can be too high.", "The f shell of La is empty in the free atom, so its count is mixed in from other states, and its weight in the filled states and at the Fermi level depends much on the projection."], "caution": "Some of these results are doubtful; see the notes after them.", "values": {"filled_shells": {"La 5d": {"electrons_per_atom": 2.2, "centre_eV": -2.77, "lower_mark_eV": -5.6, "upper_mark_eV": -0.4}, "La 4f": {"electrons_per_atom": 0.2, "centre_eV": -2.33, "lower_mark_eV": -4.5, "upper_mark_eV": -0.3}, "Pd 4d": {"electrons_per_atom": 9.4, "centre_eV": -3.17, "lower_mark_eV": -4.5, "upper_mark_eV": -1.9}, "Zn 3d": {"electrons_per_atom": 10.0, "centre_eV": -7.41, "lower_mark_eV": -7.6, "upper_mark_eV": -7.0}}, "states_at_the_fermi_level_per_eV_per_atom": 0.48, "mean_states_per_eV_per_atom_in_ranges_from_the_fermi_level": {"−1.5 to 0 eV": 0.36, "−0.3 to 0 eV": 0.37, "0 to 0.3 eV": 0.52, "0 to 1.5 eV": 0.57}, "shares_at_the_fermi_level_percent": {"La 5d": 34, "Pd 4d": 19, "La 4f": 4, "the rest": 42}, "states_at_the_fermi_level_per_eV_per_atom_of_its_element": {"La 5d": 0.81, "La 4f": 0.1, "Pd 4d": 0.18, "Zn 3d": 0.008}}, "structure": {"cell": {"a": 10.111, "b": 13.103, "c": 5.723}, "sites": [["La", "8j", 0.238, 0.1351, 0], ["Pd", "4a", 0, 0, 0.25], ["Pd", "8g", 0, 0.2992, 0.25], ["Pd", "8j", 0.1872, 0.4096, 0], ["Zn", "4b", 0.5, 0, 0.25], ["Zn", "8j", 0.0768, 0.85, 0]], "relaxed_in": "r²SCAN", "starting_structure": "a calculated one from the Alexandria database"}, "ground_state": {"method": "r²SCAN", "program": "our DFT code", "energy_above_hull_meV_per_atom": 54, "magnetic_order": "none"}, "notes_on_the_results": {"notes": ["Within 1.5 eV of the Fermi level the density of states, per eV and atom and averaged over about 0.1 eV, is highest (0.66) at +1.35 eV. Within 1.5 eV of the Fermi level it is lowest (0.29) at −0.65 eV.", "The rest of the states lies in shells that aren't named, such as most elements' outer s, or in no orbital, as between the atoms. At the Fermi level it is so large that the named shells are a poor description. Most metals' empty p shells aren't projected on, so their neighbours' counts and shares take in part of that weight."]}, "run_times": {"this_property": ["Our DFT code, r²SCAN single point with density of states (20 atoms, 7×7×7 k-mesh, 13×13×13 k-mesh for the density of states): 3.7 min on 16 vCPUs (Intel Xeon)."]}}